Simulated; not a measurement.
{"formula": "LiMgPO4", "space_group": "Pnma", "property": "relaxed structure and ground state", "method": {"name": "PBE", "program": "dft", "in_general": "The crystal is relaxed with density functional theory in a plane-wave PAW code, using PBE, a GGA functional, with spin. DFT starts from a learned potential's guess (PET-MAD or PET-OMat) where that lies near the starting structure, and from the starting structure too where the guess goes far. A few collinear magnetic orders are tried wherever a moment survives, and the relaxation keeps the starting symmetry unless such an order lowers it. All this is at 0 K, for perfectly ordered crystals, without zero-point energy, spin–orbit coupling, a Hubbard U or long-range dispersion forces."}, "values": {"volume_Å3_per_atom": 10.36, "density_g_per_cm3": 2.89, "formation_energy_eV_per_atom": -2.538, "band_gap_eV": 5.45, "least_direct_gap_eV": 5.45, "magnetic_order": "none"}, "structure": {"cell": {"a": 10.258, "b": 5.969, "c": 4.735}, "sites": [["Li", "4a", 0, 0, 0], ["Mg", "4c", 0.2217, 0.25, 0.4824], ["P", "4c", 0.4051, 0.25, 0.9167], ["O", "4c", 0.0468, 0.25, 0.7004], ["O", "4c", 0.3986, 0.25, 0.2414], ["O", "8d", 0.166, 0.5439, 0.2792]], "relaxed_in": "PBE", "starting_structure": "a measured one from the Crystallography Open Database", "before_relaxation": {"space_group": "Pnma", "cell": {"a": 10.147, "b": 5.909, "c": 4.692}, "sites": [["Li", "4a", 0, 0, 0], ["Mg", "4c", 0.2217, 0.25, 0.482], ["P", "4c", 0.4048, 0.25, 0.9169], ["O", "4c", 0.0463, 0.25, 0.6986], ["O", "4c", 0.3983, 0.25, 0.241], ["O", "8d", 0.1664, 0.5442, 0.2804]]}}, "measured": ["Measured at an unlisted temperature: a = 10.147 Å, b = 5.909 Å and c = 4.692 Å (Journal of Crystallographic and Spectroscopic Research 12, 99, 1982; COD 1530053). The relaxed volume is 3.1% larger. In the measured cell, the relaxed fractional coordinates put every atom within 0.01 Å of its measured place."], "notes_on_the_results": {"notes": ["Relaxed LiMgPO₄: space group Pnma, 28 atoms in the primitive cell, 10.36 Å³ per atom, 2.89 g/cm³", "Neighbours: Li has 6 O (2 at 2.11, 2 at 2.17 and 2 at 2.19 Å) [LiO₆ octahedron, angles 72 to 108°]. Mg has 6 O at 2.07 to 2.19 Å [MgO₆ octahedron, angles 68 to 115°]. P has 4 O (1 at 1.54, 1 at 1.55 and 2 at 1.57 Å). O1 has 1 P at 1.55 Å, 1 Mg at 2.07 Å and 2 Li at 2.11 Å. O2 has 1 P at 1.54 Å, 1 Mg at 2.14 Å and 2 Li at 2.19 Å. O3 has 1 P at 1.57 Å, 2 Mg at 2.08 and 2.19 Å and 1 Li at 2.17 Å. The shortest Li–Li distance is 2.98 Å, Li–Mg 3.22 Å and Mg–Mg 3.85 Å.", "Formation energy: −2.538 eV per atom, from bcc Li (space group Im-3m), hcp Mg (space group P6_3/mmc), black P (space group Cmce; measured enthalpies start from red P or else from white P, which lies higher) and O₂ molecules.", "Magnetism: no moments survive from a start with parallel spins.", "Band gap (PBE): 5.45 eV, direct, at Γ."]}, "run_times": {"this_calculation": ["The learned potential PET-MAD, first guess at the structure, which DFT may not use (28 atoms): 13 s on 4 vCPUs (AMD EPYC).", "PBE single point, 2 runs (28 atoms): 11 s (140 k-points) and 50 s (36 k-points, spin-polarised) on 4 vCPUs.", "PBE relaxation (28 atoms, 36 k-points, 7 steps): 10 s on 4 vCPUs (AMD EPYC).", "PBE single point with band energies (28 atoms, 36 k-points, bands at 72 k-points): 9 s on 16 vCPUs (AMD EPYC).", "PBE single point with band energies (28 atoms, 36 k-points, bands at 4 k-points): 20 s on 4 vCPUs (Intel Xeon).", "Together these used 9.3 vCPU-minutes."]}}